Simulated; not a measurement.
{"formula": "SrCaTi2Ge2O10", "space_group": "P2_1", "property": "spin–orbit splittings at the band edges", "method": {"name": "r²SCAN with spin–orbit coupling", "program": "dft", "known_error": "In our tests on 11 semiconductors with no atom heavier than tellurium, r²SCAN's split-off energies were typically 5% under the measured ones (in Carrier and Wei, arXiv:cond-mat/0403409), while its gaps are usually too narrow, and its spin splittings have had only one test against measurement (Sakano et al., arXiv:1205.3005)."}, "notes": ["The bands, and so the gap, were made self-consistent with spin–orbit coupling, with no atom moved.", "Coordinates of k are in the reciprocal axes of the conventional cell.", "The remaining notes are on the crystal's structure and ground state.", "In a wide-gap oxide of Ti, V, Nb, Ta, Mo or W, the gap in r²SCAN is typically 0 to 15% below the measured edge of absorption, by our tests."], "values": {"r²SCAN_gap_without_the_coupling_eV": 3.32, "r²SCAN_gap_with_the_coupling_eV": 3.31, "valence_top_at": "near k = (0.42, 0, −0.38)", "conduction_bottom_at": "Γ", "valence_spin_splitting_meV": 2, "conduction_spin_splitting_meV": 0, "conduction_spin_splitting_coefficient_α_eV_Å": "under 0.05"}, "structure": {"cell": {"a": 6.735, "b": 8.977, "c": 7.19, "beta": 113.66}, "sites": [["Sr", "2a", 0.248, 0, 0.0056], ["Ca", "2a", 0.2493, 0.3458, 0.5018], ["Ti", "2a", 0.2441, 0.6729, 0.7568], ["Ti", "2a", 0.2561, 0.6686, 0.2636], ["Ge", "2a", 0.2511, 0.356, 0.001], ["Ge", "2a", 0.2507, 0.9876, 0.5023], ["O", "2a", 0.05, 0.2383, 0.8344], ["O", "2a", 0.0655, 0.1117, 0.3301], ["O", "2a", 0.1388, 0.8773, 0.6378], ["O", "2a", 0.1596, 0.4618, 0.1558], ["O", "2a", 0.25, 0.604, 0.5], ["O", "2a", 0.2499, 0.7288, 0.9998], ["O", "2a", 0.3424, 0.4627, 0.8467], ["O", "2a", 0.3625, 0.876, 0.3674], ["O", "2a", 0.4363, 0.1136, 0.6704], ["O", "2a", 0.4502, 0.2372, 0.167]], "relaxed_in": "r²SCAN", "starting_structure": "a calculated one from the Materials Project"}, "ground_state": {"method": "r²SCAN", "program": "dft", "energy_above_hull_meV_per_atom": 0, "magnetic_order": "none"}, "notes_on_the_results": {"notes": ["Without the coupling, neither edge is a threefold level that lies clear of the other bands, so no split-off energy is given.", "Spins at the valence edge: the band's two branches lie 2.4 meV apart. The edge lies 0.115 Å⁻¹ from the zone-boundary point k = (0.5, 0, −0.5), where time reversal makes them meet, and 15 meV higher than the band there. That is more than the splitting, so the edge has been moved by something else, and no linear coefficient describes it.", "Spins at the conduction edge: the band's two branches lie within 1 meV of each other. Near Γ they have no splitting that is linear in k, or one with a coefficient under 0.05 eV Å. The fit gives about 0.007, which is too small to be resolved here."]}, "run_times": {"this_property": ["r²SCAN+SOC single point with band energies (32 atoms, 24 k-points, with a search for the band edges over many further k-points): 2.5 min on 16 vCPUs (AMD EPYC)."]}}